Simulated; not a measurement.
{"formula": "Sc3GaO", "space_group": "Cmcm", "property": "Bader charges", "method": {"name": "r²SCAN, with Bader's analysis of the density", "program": "our DFT code", "known_error": "In our tests on over 100 crystals, our DFT code's and VASP's mean charges of an element differed by 0.01 e in the median, and by about 0.3 e at most, in perchlorates, where our DFT code's match a calculation with all the electrons."}, "notes": ["Sites are numbered by element in the order of the structure's list, and are given only where an element's atoms differ by 0.05 e or more.", "A Bader charge is not an oxidation state: in a salt it's usually smaller, and in an alloy it also counts how the atoms share the space.", "Our own script averages the atoms' charges, and gives any maximum of the density on a bond between two like atoms of a non-metal or metalloid to those atoms.", "Electrons between the atoms, as in an electride, count as an atom's unless the density has a maximum there."], "structure": {"cell": {"a": 3.355, "b": 11.376, "c": 8.724}, "sites": [["Sc", "4c", 0, 0.0457, 0.25], ["Sc", "8f", 0, 0.3732, 0.0462], ["Ga", "4c", 0, 0.7455, 0.25], ["O", "4a", 0, 0, 0]], "relaxed_in": "r²SCAN", "starting_structure": "a calculated one from the Alexandria database"}, "values": {"mean_charges_e": {"Sc": 1.25, "Ga": -2.19, "O": -1.56}, "charges_of_unlike_sites_e": {"Sc1": 0.96, "Sc2": 1.4}, "mean_basin_volumes_Å3": {"Sc": 13.2, "Ga": 31.0, "O": 12.6}}, "ground_state": {"method": "r²SCAN", "program": "our DFT code", "energy_above_hull_meV_per_atom": 0, "magnetic_order": "none"}, "run_times": {"this_property": ["Our DFT code, r²SCAN single point with Bader charges (10 atoms, 600 k-points): 22 s on 4 vCPUs (AMD EPYC)."]}}